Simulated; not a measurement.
{"formula": "Li2HfO3", "space_group": "C2/c", "property": "Bader charges", "method": {"name": "r²SCAN, with Bader's analysis of the density", "program": "our DFT code", "known_error": "In our tests on over 100 crystals, our DFT code's and VASP's mean charges of an element differed by 0.01 e in the median, and by about 0.3 e at most, in perchlorates, where our DFT code's match a calculation with all the electrons."}, "notes": ["A Bader charge is not an oxidation state: in a salt it's usually smaller, and in an alloy it also counts how the atoms share the space.", "Our own script averages the atoms' charges, and gives any maximum of the density on a bond between two like atoms of a non-metal or metalloid to those atoms.", "The values leave out spin–orbit coupling.", "The remaining notes are on the crystal's structure and ground state.", "The gap in r²SCAN is typically 20 to 30% too narrow, by our tests."], "structure": {"cell": {"a": 5.363, "b": 8.967, "c": 5.359, "beta": 112.29}, "sites": [["Li", "4e", 0, 0.2407, 0.25], ["Li", "4e", 0, 0.9249, 0.25], ["Hf", "4e", 0, 0.5913, 0.25], ["O", "4c", 0.25, 0.25, 0], ["O", "8f", 0.2298, 0.4243, 0.5135]], "relaxed_in": "r²SCAN", "starting_structure": "a calculated one from the Materials Cloud three-dimensional crystals database, as copied in the data set Massive Atomic Diversity"}, "values": {"mean_charges_e": {"Li": 0.9, "Hf": 2.65, "O": -1.48}, "mean_basin_volumes_Å3": {"Li": 3.0, "Hf": 9.7, "O": 14.6}}, "ground_state": {"method": "r²SCAN", "program": "our DFT code", "energy_above_hull_meV_per_atom": 0, "magnetic_order": "none"}, "run_times": {"this_property": ["Our DFT code, r²SCAN single point with Bader charges (12 atoms, 7×7×7 k-mesh): 19 s on 4 vCPUs (AMD EPYC)."]}}